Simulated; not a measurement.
{"formula": "SrCaZnP2", "space_group": "Cmc2_1", "property": "second-order optical susceptibility", "method": {"name": "r²SCAN perturbation theory to third order, for the electrons at low frequency with the ions held", "program": "The DFT code, with our own scripts for the figures over directions", "known_error": "In our tests on CdTe, ZnGeP₂, GaAs and ZnO, whose gaps in r²SCAN are under 1.5 eV, the largest entries were 1.2, 1.2, 1.35 and 3.2 times those measured with infrared light (ZnO's by Zu et al., arXiv:2304.14532), and a smaller entry was far rougher."}, "notes": ["The response has local fields but no excitons, and keeps r²SCAN's own gap, which is about 0.6 eV on its k-mesh, though a mesh can miss the band edges.", "d is half of χ⁽²⁾, in Voigt's notation with x, y and z along a, b and c. Symmetry, and Kleinman's at low frequency, gives the entries that aren't listed, and all change sign in the inverted crystal.", "A powder's d is Kurtz and Perry's root mean square over orientations, which ignores phase matching. The largest d is a size, without its sign."], "structure": {"cell": {"a": 4.075, "b": 16.369, "c": 7.348}, "sites": [["Sr", "4a", 0, 0.0315, 0], ["Ca", "4a", 0, 0.2065, 0.33], ["Zn", "4a", 0, 0.3789, 0.1061], ["P", "4a", 0, 0.171, 0.7285], ["P", "4a", 0, 0.4235, 0.7988]], "relaxed_in": "r²SCAN", "starting_structure": "a calculated one, made by putting other elements into a structure from the Materials Project or the Crystallography Open Database and relaxing it with the learned potential PET-OMat"}, "values": {"powder_d_pm_per_V": 15.9, "largest_d_with_pump_and_harmonic_polarised_alike_pm_per_V": 23.8, "light_polarised_for_that_d": "at θ = 56° from z and φ = 90° from x", "d_pm_per_V": {"d32": 21.2, "d31": 10.8, "d33": -3.68}, "refractive_indices_for_light_polarised": {"along a": 2.945, "along b": 2.8, "along c": 2.823}, "miller_ratio_pm_per_V": 0.043}, "ground_state": {"method": "r²SCAN", "program": "dft", "energy_above_hull_meV_per_atom": 62, "magnetic_order": "none"}, "notes_on_the_results": {"notes": ["Miller's ratio is the powder's d over the cube of the mean linear susceptibility. The run bounds its own numerical error at 0.41 pm/V in an entry of d.", "The remaining notes are on the crystal's structure and ground state.", "The crystal lies 62 meV per atom above another structure of this formula, one from OQMD in space group Cmc2_1 too but with its atoms arranged differently.", "At its size, the gap in r²SCAN is typically 20 to 40% too narrow, by our tests, and can be under half the real one."]}, "run_times": {"this_property": ["r²SCAN DFPT Raman tensors and χ⁽²⁾ with their ground state (10 atoms, 108 k-points, 1,008-point k-mesh for the density and further k-points of its own for the field's response): 4.6 min on 16 vCPUs (Intel Xeon)."]}}